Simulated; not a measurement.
{"material": "amorphous SiO₂/largely crystalline HfO₂ with an oxide layer of 50% Ce and 50% Sr", "family": "dipole layers between amorphous silica and largely crystalline hafnia", "design": {"dopant": "Sr", "codopant": "Ce", "share": 50}, "added_cations_1e14_per_cm2": {"Ce": 3.63, "Sr": 3.63}, "method": "Learned potentials made this structure. NEP89 quenched the two films, and PET-MAD relaxed them, and then, with every mass set to 25 u, melted the middle of the stack at 5000 K, held it at 3200 K for 4.5 ps, cooled it to 1400 K in 9 ps and then to 100 K, and relaxed it. r²SCAN at 500 eV (PAW, Γ point, dipole correction) then relaxed it for up to 12 steps, towards 0.12 eV/Å. Atoms tagged 0 stayed where the potentials put them, and those tagged 2 moved as one body. The undoped stacks' and crystalline oxides' values were calculated beforehand in the DFT code, with the same PAW files. A threshold shift is the vacuum step of a blank, which is the same stack with a layer of HfO₂, less this stack's.", "check_against_measurements": "This method missed its check: for six elements, differences between mean shifts were 0.32 V off, where 0.25 was allowed and predicting no change gives 0.44. That supports a large change's direction, and not its size. The other quantities are unchecked. No measured shift was compared for Ce. Measured with Sr alone, in other stacks: the most negative of five caps of unknown dose (Kirsch et al., Applied Physics Letters, 2008), whose shifts were 0.25 to 0.6 V in size (Sivasubramani et al., VLSI Symposium 2007).", "limits": "There is no silicon channel, gate metal or fixed charge, and the layer was put at the interface by hand. The potentials have no explicit long-range electrostatics. PET-MAD's energies favour large dipoles more than r²SCAN's do, so it probably exaggerates differences between layers. The slab's free faces can set its gap. The melt's height is fixed by an assumed volume for each oxide, which the added thickness mostly repeats.", "note": "This is one small glass. Its step scatters from glass to glass by 0.6 to 1.2 V, depending on the layer, so only the mean of many is a prediction. A state's shares are as the DFT code divides it among the atoms, and another division would give other shares.", "zero_of_the_shifts": "The blank only adds HfO₂ to HfO₂, which should shift nothing, yet its vacuum step lies 0.26 ± 0.05 V from that of the stack with no layer, for an unknown cause. So the zero of these shifts is unsure by about that much, and those from the blank were mostly more negative than the measured ones.", "threshold_shift_of_all_cells_V": {"mean": -0.709, "standard_error": 0.071, "cells": 123, "mean_from_the_stack_with_no_layer": -0.44}, "r2SCAN": {"vacuum_step_hafnia_less_silica_eV": -0.917, "slab_gap_eV": 0.65, "highest_filled_state_shares": {"Si": 0.04, "O": 0.94, "Hf": 0.0, "Sr": 0.01, "Ce": 0.0}, "lowest_empty_state_shares": {"Si": 0.0, "O": 0.04, "Hf": 0.0, "Sr": 0.0, "Ce": 0.96}, "threshold_shift_V": 0.066, "largest_force_left_eV_per_angstrom": 0.102, "dopants": {"Ce": {"effective_coordination_number": 5.32, "oxygen_bond_angstrom": 2.264, "share_of_its_oxygens_on_Si": 0.53, "share_of_its_oxygens_on_Hf": 0.42}, "Sr": {"effective_coordination_number": 5.75, "oxygen_bond_angstrom": 2.589, "share_of_its_oxygens_on_Si": 0.68, "share_of_its_oxygens_on_Hf": 0.37}}, "Si_O_Si_bridges": 39, "oxygens_on_one_Si": 18, "O_O_bonds": 0}, "structure_from_the_learned_potentials": {"cell_angstrom": [10.5, 10.5, 29.0], "elements": "Si O Si O O O O O O Si O O O O Si Si O Si O Si O O O O Si O Si Si O O Si O O Si Si Si O O O Si O Si O O O Si Si Si Si O O O O O O O O O O O Si Si O O Si O O Si O O O O O O O Hf Hf O O Hf O O O Hf O O Hf O Hf O O Hf O Hf O O Hf Hf O O Hf O O Hf O O O O Hf Hf Hf O O O O O Hf O Hf O O O O O O O O Hf Hf O O O Hf Hf Hf O O O O O O Hf Hf O O Sr Ce Ce Ce O Sr O O Sr O O O O O O Sr Ce O O", "tags": "00010100001101010001111001111001111101100101001000011001000111011110001111212111112121212121211111221211212122221112212222211211122122121222122211111111111111111111", "positions_angstrom": [[9.522, 5.212, 6.238], [1.116, 10.161, 7.448], [8.882, 2.516, 6.231], [1.912, 8.962, 10.802], [2.77, 6.05, 5.405], [8.583, 3.025, 12.415], [8.828, 3.955, 5.454], [6.67, 3.954, 8.804], [2.35, 8.626, 5.523], [1.227, 9.735, 5.858], [10.082, 9.056, 12.312], [1.709, 4.501, 12.568], [7.623, 1.512, 5.964], [4.308, 8.435, 9.788], [9.323, 7.994, 6.177], [3.397, 4.423, 8.979], [2.025, 3.406, 5.143], [4.542, 7.228, 8.688], [2.175, 1.933, 7.193], [3.266, 9.61, 10.271], [8.679, 1.424, 10.29], [2.148, 4.215, 10.002], [10.389, 6.587, 17.991], [5.944, 7.46, 7.869], [6.15, 8.318, 6.489], [4.24, 4.386, 16.426], [9.129, 8.548, 15.52], [9.455, 7.971, 9.282], [2.868, 0.334, 9.258], [8.635, 5.38, 7.605], [1.447, 2.0, 5.736], [9.796, 9.565, 9.603], [6.104, 2.214, 10.809], [9.5, 7.854, 18.426], [1.736, 3.422, 11.38], [3.21, 0.871, 12.516], [1.71, 0.561, 5.015], [4.278, 3.122, 9.199], [9.983, 9.89, 15.252], [3.375, 7.465, 5.973], [9.518, 6.581, 5.395], [9.202, 2.849, 10.957], [7.717, 8.217, 6.07], [4.232, 5.799, 9.417], [3.365, 7.484, 7.599], [2.111, 4.739, 6.119], [0.671, 8.179, 11.507], [8.258, 4.146, 8.58], [6.875, 0.624, 7.13], [3.033, 4.495, 7.414], [9.944, 7.774, 7.683], [9.51, 4.013, 19.388], [0.294, 2.685, 11.274], [5.924, 9.937, 6.582], [8.842, 2.826, 7.829], [0.221, 1.352, 8.927], [4.935, 7.755, 5.518], [0.576, 4.932, 6.617], [10.242, 9.147, 5.489], [0.055, 7.251, 10.308], [9.294, 0.486, 9.084], [5.807, 2.642, 9.3], [5.98, 1.523, 8.122], [8.017, 7.669, 9.86], [6.791, 5.567, 13.932], [9.0, 4.148, 10.011], [10.129, 7.365, 15.02], [1.67, 0.915, 8.346], [10.326, 1.927, 5.859], [8.086, 10.448, 7.975], [1.37, 7.241, 12.68], [5.798, 6.9, 14.064], [2.04, 9.832, 16.542], [1.438, 0.925, 20.256], [1.487, 4.667, 23.98], [1.409, 10.328, 18.412], [8.492, 6.112, 22.45], [2.031, 0.132, 13.36], [5.575, 10.028, 16.944], [0.633, 5.141, 19.142], [5.875, 2.233, 15.502], [1.507, 3.497, 20.115], [6.736, 2.276, 21.974], [10.206, 2.231, 19.869], [1.481, 2.223, 23.918], [8.209, 6.051, 13.26], [3.236, 3.519, 23.556], [1.636, 6.349, 20.376], [6.737, 3.526, 23.561], [6.648, 2.183, 17.968], [4.99, 9.917, 23.977], [3.159, 2.42, 19.888], [10.234, 7.519, 21.959], [3.362, 7.343, 19.813], [8.38, 1.512, 20.235], [2.875, 6.554, 18.053], [5.744, 8.285, 15.628], [4.762, 10.199, 18.809], [6.74, 10.246, 22.163], [8.493, 9.924, 23.975], [6.629, 2.856, 19.785], [3.24, 4.99, 22.165], [4.741, 3.497, 19.775], [6.438, 6.702, 19.01], [10.237, 10.245, 22.153], [2.198, 2.065, 15.478], [3.235, 2.269, 21.969], [6.761, 4.682, 18.626], [4.99, 0.86, 22.455], [10.24, 8.773, 23.543], [1.488, 0.857, 22.442], [10.229, 2.273, 21.963], [3.305, 1.171, 18.196], [5.887, 7.009, 17.122], [8.303, 7.329, 19.409], [8.488, 2.231, 23.926], [4.99, 6.108, 22.453], [5.098, 1.009, 20.272], [3.242, 8.771, 23.547], [6.75, 7.524, 21.968], [3.244, 7.517, 21.964], [3.242, 10.242, 22.156], [4.984, 4.669, 23.985], [0.861, 4.678, 15.311], [5.316, 8.417, 19.397], [1.49, 7.476, 23.912], [7.61, 8.72, 14.904], [0.607, 2.795, 16.294], [6.095, 3.865, 16.745], [8.5, 7.48, 23.925], [6.739, 4.996, 22.171], [4.142, 9.229, 14.842], [8.488, 0.864, 22.448], [1.489, 6.103, 22.446], [2.615, 5.452, 16.476], [4.983, 2.226, 23.93], [0.214, 1.53, 17.952], [4.995, 7.477, 23.923], [8.49, 4.674, 23.982], [10.239, 4.99, 22.161], [4.932, 6.154, 20.307], [6.745, 8.774, 23.553], [10.236, 3.52, 23.552], [1.491, 9.917, 23.967], [2.707, 6.792, 14.996], [3.683, 6.028, 12.795], [6.463, 2.301, 12.998], [1.75, 8.771, 14.719], [3.941, 0.936, 15.682], [8.722, 8.451, 17.103], [9.988, 0.9, 13.288], [7.456, 0.652, 13.47], [5.871, 4.558, 13.042], [7.733, 8.364, 12.144], [9.535, 2.346, 15.313], [4.346, 1.4, 13.527], [1.491, 4.159, 17.634], [2.722, 2.172, 11.67], [2.963, 9.275, 19.242], [10.468, 9.075, 18.892], [7.872, 0.808, 16.221], [10.409, 5.563, 13.691], [3.987, 10.325, 11.528], [7.122, 4.86, 15.369]]}, "structure_after_r2SCAN": {"cell_angstrom": [10.5, 10.5, 29.0], "elements": "Si O Si O O O O O O Si O O O O Si Si O Si O Si O O O O Si O Si Si O O Si O O Si Si Si O O O Si O Si O O O Si Si Si Si O O O O O O O O O O O Si Si O O Si O O Si O O O O O O O Hf Hf O O Hf O O O Hf O O Hf O Hf O O Hf O Hf O O Hf Hf O O Hf O O Hf O O O O Hf Hf Hf O O O O O Hf O Hf O O O O O O O O Hf Hf O O O Hf Hf Hf O O O O O O Hf Hf O O Sr Ce Ce Ce O Sr O O Sr O O O O O O Sr Ce O O", "tags": "00010100001101010001111001111001111101100101001000011001000111011110001111212111112121212121211111221211212122221112212222211211122122121222122211111111111111111111", "positions_angstrom": [[9.522, 5.212, 6.238], [1.116, 10.161, 7.448], [8.882, 2.516, 6.231], [1.949, 9.023, 10.771], [2.77, 6.05, 5.405], [8.684, 3.044, 12.417], [8.828, 3.955, 5.454], [6.67, 3.954, 8.804], [2.35, 8.626, 5.523], [1.227, 9.735, 5.858], [10.2, 8.974, 12.316], [1.84, 4.469, 12.513], [7.623, 1.512, 5.964], [4.334, 8.437, 9.773], [9.323, 7.994, 6.177], [3.414, 4.42, 8.963], [2.025, 3.406, 5.143], [4.542, 7.228, 8.688], [2.175, 1.933, 7.193], [3.316, 9.634, 10.23], [8.706, 1.424, 10.304], [2.146, 4.19, 9.949], [10.76, 6.631, 17.906], [5.944, 7.46, 7.869], [6.15, 8.318, 6.489], [4.511, 4.338, 16.356], [9.385, 8.5, 15.458], [9.489, 7.944, 9.286], [2.905, 0.348, 9.218], [8.635, 5.38, 7.605], [1.447, 2.0, 5.736], [9.763, 9.549, 9.634], [6.134, 2.191, 10.793], [9.85, 7.877, 18.359], [1.802, 3.39, 11.329], [3.342, 0.879, 12.473], [1.71, 0.561, 5.015], [4.292, 3.127, 9.213], [10.267, 9.816, 15.157], [3.375, 7.465, 5.973], [9.518, 6.581, 5.395], [9.257, 2.849, 10.941], [7.717, 8.217, 6.07], [4.238, 5.798, 9.42], [3.365, 7.484, 7.599], [2.111, 4.739, 6.119], [0.781, 8.143, 11.466], [8.258, 4.146, 8.58], [6.875, 0.624, 7.13], [3.033, 4.495, 7.414], [9.944, 7.774, 7.683], [9.811, 4.01, 19.378], [0.352, 2.678, 11.249], [5.924, 9.937, 6.582], [8.842, 2.826, 7.829], [0.224, 1.331, 8.938], [4.935, 7.755, 5.518], [0.576, 4.932, 6.617], [10.242, 9.147, 5.489], [0.154, 7.243, 10.257], [9.29, 0.47, 9.09], [5.819, 2.638, 9.298], [5.98, 1.523, 8.122], [8.076, 7.591, 9.881], [6.988, 5.542, 13.815], [9.025, 4.141, 10.001], [10.346, 7.286, 14.962], [1.67, 0.915, 8.346], [10.326, 1.927, 5.859], [8.086, 10.448, 7.975], [1.541, 7.2, 12.595], [6.024, 6.896, 13.956], [2.332, 9.852, 16.439], [1.851, 0.939, 20.131], [1.904, 4.674, 23.85], [1.764, 10.332, 18.325], [8.91, 6.119, 22.32], [2.193, 0.101, 13.322], [5.86, 10.002, 16.814], [0.922, 5.156, 19.085], [6.106, 2.197, 15.417], [1.921, 3.51, 19.902], [7.153, 2.283, 21.844], [10.593, 2.231, 19.76], [1.898, 2.23, 23.788], [8.409, 6.028, 13.145], [3.653, 3.526, 23.427], [2.03, 6.343, 20.246], [7.154, 3.533, 23.431], [7.051, 2.184, 17.846], [5.408, 9.924, 23.847], [3.58, 2.422, 19.774], [10.651, 7.526, 21.83], [3.739, 7.324, 19.689], [8.786, 1.483, 20.099], [3.264, 6.55, 17.906], [5.979, 8.263, 15.536], [5.117, 10.178, 18.714], [7.158, 10.253, 22.034], [8.91, 9.931, 23.845], [7.088, 2.885, 19.658], [3.658, 4.997, 22.035], [5.177, 3.469, 19.627], [6.814, 6.705, 18.894], [10.654, 10.252, 22.023], [2.446, 2.071, 15.405], [3.652, 2.276, 21.839], [7.141, 4.697, 18.465], [5.408, 0.868, 22.325], [10.658, 8.78, 23.413], [1.905, 0.864, 22.312], [10.646, 2.28, 21.833], [3.684, 1.168, 18.063], [6.212, 7.002, 17.005], [8.682, 7.313, 19.35], [8.906, 2.238, 23.796], [5.408, 6.115, 22.324], [5.469, 0.985, 20.155], [3.659, 8.778, 23.417], [7.168, 7.531, 21.838], [3.661, 7.524, 21.834], [3.66, 10.249, 22.026], [5.402, 4.676, 23.855], [1.081, 4.66, 15.152], [5.706, 8.415, 19.274], [1.907, 7.483, 23.783], [7.866, 8.67, 14.863], [0.845, 2.792, 16.18], [6.382, 3.846, 16.659], [8.917, 7.487, 23.795], [7.157, 5.004, 22.041], [4.35, 9.224, 14.762], [8.905, 0.872, 22.318], [1.907, 6.11, 22.316], [2.897, 5.428, 16.387], [5.4, 2.233, 23.801], [0.57, 1.527, 17.841], [5.413, 7.484, 23.793], [8.907, 4.681, 23.852], [10.656, 4.998, 22.031], [5.319, 6.142, 20.16], [7.163, 8.781, 23.423], [10.653, 3.527, 23.423], [1.908, 9.924, 23.838], [2.952, 6.764, 14.891], [3.878, 5.922, 12.716], [6.623, 2.252, 12.959], [1.992, 8.743, 14.641], [4.193, 0.912, 15.626], [9.026, 8.453, 17.053], [10.157, 0.837, 13.182], [7.64, 0.55, 13.353], [6.035, 4.546, 12.952], [7.832, 8.458, 12.115], [9.78, 2.294, 15.207], [4.492, 1.421, 13.457], [1.657, 4.229, 17.481], [2.786, 2.142, 11.618], [3.327, 9.253, 19.106], [10.803, 9.115, 18.809], [8.119, 0.752, 16.124], [10.575, 5.555, 13.597], [4.085, 10.335, 11.464], [7.36, 4.824, 15.239]]}, "run_times": ["melt and quench of 2 cells with the learned potential PET-MAD, 64 runs (164 atoms): 2,319 to 6,924 s each on 4 vCPUs (AMD EPYC, Intel Xeon).", "r²SCAN relaxation, 128 runs (164 atoms): 512 to 8,379 s each on 16 vCPUs (AMD EPYC, Intel Xeon).", "HSE06 single point, 4 runs (164 atoms): 915 to 1,430 s each on 16 vCPUs (Intel Xeon)."]}